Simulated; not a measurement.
{"formula": "MgSe2", "space_group": "Pa-3", "property": "Bader charges", "method": {"name": "r²SCAN, with Bader's analysis of the density", "program": "our DFT code", "known_error": "In our tests on over 100 crystals, our DFT code's and VASP's mean charges of an element differed by 0.01 e in the median, and by about 0.3 e at most, in perchlorates, where our DFT code's match a calculation with all the electrons."}, "notes": ["A Bader charge is not an oxidation state: in a salt it's usually smaller, and in an alloy it also counts how the atoms share the space.", "Our own script averages the atoms' charges, and gives any maximum of the density on a bond between two like atoms of a non-metal or metalloid to those atoms.", "The remaining notes are on the crystal's structure and ground state.", "The gap in r²SCAN is typically 20 to 30% too narrow, by our tests."], "structure": {"cell": {"a": 6.473}, "sites": [["Mg", "4a", 0, 0, 0], ["Se", "8c", 0.394, 0.394, 0.394]], "relaxed_in": "r²SCAN", "starting_structure": "a calculated one from the Materials Project"}, "values": {"mean_charges_e": {"Mg": 1.67, "Se": -0.83}, "mean_basin_volumes_Å3": {"Mg": 6.2, "Se": 30.8}}, "ground_state": {"method": "r²SCAN", "program": "our DFT code", "energy_above_hull_meV_per_atom": 0, "magnetic_order": "none"}, "run_times": {"this_property": ["Our DFT code, r²SCAN single point with Bader charges (12 atoms, 128 k-points): 8 s on 4 vCPUs (AMD EPYC)."]}}